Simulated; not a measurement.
{"formula": "EuCmV2O8", "space_group": "I-4m2", "property": "electric field gradients and quadrupole couplings", "method": {"name": "r²SCAN", "program": "dft", "known_error": "In our tests on 74 crystals, none a known magnet or with a U, 83 quadrupole couplings lay typically 10% from the measured ones, but small ones can be far off, and in four salts with nearly degenerate d orbitals Fe's Mössbauer splittings were mostly 1.6 to 3 times too large."}, "notes": ["The gradients are for atoms at rest. Vzz is the tensor's principal value of largest size. A coupling is the size of eQVzz/h, for the isotope's tabulated quadrupole moment Q (Stone, IAEA, INDC(NDS)-0833, 2021). A site's number counts its element's sites in the structure's order.", "Spin–orbit coupling is left out, which can move the gradients at and beside Eu and Cm. In our tests it moved some heavy elements' by next to nothing, and Bi's in Bi₂Se₃ by over half.", "The remaining notes are on the crystal's structure and ground state.", "Nearly all the compounds of Cm from which the hull is built are copies of like elements' compounds, so a missing competing phase is likelier than usual.", "r²SCAN puts Eu's filled 4f levels too high, which narrows the gap of a compound of divalent Eu or closes it, and its volume can be 5% too small. It also binds trivalent Eu too weakly, by about 0.6 eV for each Eu atom beyond its usual error, in our test against measurement.", "Beside the open 4f shell of trivalent Ce, Eu or Yb, the gap in r²SCAN usually opens at the 4f levels, and was 4 to 8 times too narrow in our tests on five oxides.", "r²SCAN can choose the wrong magnetic order, or give one to a crystal that really has none."], "caution": "The crystal's structure or ground state is in some doubt; see the notes after the results.", "values": {"sites": {"Eu": {"Vzz_1e21_V_per_m2": null}, "Cm": {"Vzz_1e21_V_per_m2": null}, "V1": {"Vzz_1e21_V_per_m2": -4.08, "asymmetry": 0.03, "Vzz_axis": "along c", "isotope": "51V", "quadrupole_coupling_size_MHz": 5.14, "highest_NQR_line_MHz": 1.1}, "V2": {"Vzz_1e21_V_per_m2": -3.86, "asymmetry": 0.04, "Vzz_axis": "along c", "isotope": "51V", "quadrupole_coupling_size_MHz": 4.85, "highest_NQR_line_MHz": 1.04}, "O1": {"Vzz_1e21_V_per_m2": 1.94, "asymmetry": 0.78, "isotope": "17O", "quadrupole_coupling_size_MHz": 1.2, "highest_NQR_line_MHz": 0.329}, "O2": {"Vzz_1e21_V_per_m2": 1.96, "asymmetry": 0.75, "isotope": "17O", "quadrupole_coupling_size_MHz": 1.22, "highest_NQR_line_MHz": 0.335}}}, "structure": {"cell": {"a": 7.276, "c": 6.392}, "sites": [["Eu", "2a", 0, 0, 0], ["Cm", "2c", 0, 0.5, 0.25], ["V", "2b", 0, 0, 0.5], ["V", "2d", 0, 0.5, 0.75], ["O", "8i", 0.1812, 0, 0.6702], ["O", "8i", 0.3183, 0, 0.0804]], "relaxed_in": "r²SCAN", "starting_structure": "a guess, made by putting other elements into another crystal's structure, with its cell estimated from like compounds, by learned potentials and a fit to DFT's volumes"}, "ground_state": {"method": "r²SCAN", "program": "dft", "energy_above_hull_meV_per_atom": 4, "magnetic_order": "antiferromagnetic"}, "notes_on_the_results": {"notes": ["In 10²¹ V/m², Vzz comes out as +6.03 (asymmetry 0.67) at Eu. That isn't given as a value, since the f shell isn't half full, and this calculation can't be relied on for which of its orbitals are filled.", "In 10²¹ V/m², Vzz comes out as +11.8 (asymmetry 0.12) at Cm. That isn't given as a value, since the f shell may be partly filled, and this calculation can't be relied on for which of its orbitals are filled.", "By Löwdin's projections, V1's d orbitals hold 3.27 electrons, and dxy + dx²−y² − (dxz + dyz)/2 − dz² is −0.02, with z along the axis of Vzz; V2's d orbitals hold 3.27 electrons, and dxy + dx²−y² − (dxz + dyz)/2 − dz² is −0.02, with z along the axis of Vzz. These counts move charge from anions to cations, so they compare only between sites with like neighbours, and to about 0.03 electron. A positive imbalance makes Vzz more positive, but uneven p orbitals, which aren't counted, often outweigh it.", "The gradients are those of the magnetic state, whose order, uneven filling of the orbitals or slight distortion can give a site a gradient or an asymmetry that the structure's symmetry forbids. Where it makes a site's atoms differ, the largest is given. Vzz runs from +1.87 to +1.96 at O2. An NQR line leaves out the hyperfine field of that order, which would split it.", "The remaining notes are on the crystal's structure and ground state.", "Its Eu has a moment of about 6 μB, which marks it as trivalent, or nearly so. The real trivalent ion has no moment in its ground state, since its orbital moment, which is left out here, cancels its spin. r²SCAN also puts its one empty majority-spin 4f level at or just above the Fermi level, which closes any real gap or makes it far too narrow.", "In its magnetic order, a distortion strains the crystal by up to 0.3% and shifts atoms by up to 0.03 Å, which is averaged out in the structure that is given.", "A further run with spin–orbit coupling ended with markedly other moments than the ground state's, which may or may not be the coupling's doing."]}, "run_times": {"this_property": ["r²SCAN single point with electric field gradients (24 atoms, 108 k-points, spin-polarised): 21 min on 16 vCPUs (Intel Xeon).", "r²SCAN single point (24 atoms, 108 k-points, spin-polarised): 17 min on 16 vCPUs (Intel Xeon).", "Together these used 10 vCPU-hours."]}}